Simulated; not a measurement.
{"formula": "Ti6Ga2C", "space_group": "Fm-3m", "property": "orbital make-up of the electronic states", "method": {"name": "r²SCAN, with Löwdin's projections of the states", "program": "our DFT code", "known_error": "In our tests on 61 crystals, our DFT code and VASP agreed within 0.05 eV on a centre and 1 point on a share nine times in ten, but another choice of orbitals often changes a share by 10 to 60% of itself, and typically moves a centre by 0.1 eV, or by 0.3 for an early metal's d and 0.7 for a metal's p."}, "notes": ["Our DFT code projects the states on free atoms' orbitals, made orthogonal by Löwdin's method, and our own script averages over energy, so counts and shares are approximate.", "A shell's centre is the mean energy of the middle 80% of its filled states, over all its element's atoms, and its marks are the means around their 10% and 90% points. Its count includes its share of the bonds, so a formally empty shell has one too.", "Energies are from the Fermi level, and states are counted down to −17 eV. A shell may have gaps between its marks, so its centre is a mean and needn't be a level. Weight in a distant band can pull a mark far out, and the centre too.", "Densities of states are of both spins, and are converged to about 5%, except beside narrow peaks and in dips. Those at the Fermi level are averaged over about 0.1 eV, so beside a steep edge they take in its tail.", "The rest of the states lies in shells that aren't named, such as most elements' outer s, or in no orbital, as between the atoms. Most metals' empty p shells aren't projected on, so their neighbours' counts and shares take in part of that weight."], "caution": "The crystal's structure or ground state is in some doubt; see the notes after the results.", "values": {"filled_shells": {"Ti 3d": {"electrons_per_atom": 2.9, "centre_eV": -1.74, "lower_mark_eV": -4.8, "upper_mark_eV": -0.3}, "Ga 4s": {"electrons_per_atom": 1.2, "centre_eV": -7.01, "lower_mark_eV": -7.9, "upper_mark_eV": -4.7}, "Ga 4p": {"electrons_per_atom": 2.8, "centre_eV": -2.5, "lower_mark_eV": -4.7, "upper_mark_eV": -1.4}, "C 2p": {"electrons_per_atom": 3.4, "centre_eV": -3.92, "lower_mark_eV": -4.9, "upper_mark_eV": -2.0}}, "states_at_the_fermi_level_per_eV_per_atom": 0.92, "mean_states_per_eV_per_atom_in_ranges_from_the_fermi_level": {"−1.5 to 0 eV": 0.66, "−0.3 to 0 eV": 0.52, "0 to 0.3 eV": 1.42, "0 to 1.5 eV": 1.0}, "shares_at_the_fermi_level_percent": {"Ti 3d": 88, "Ga 4p": 5, "C 2p": 1, "the rest": 5}, "states_at_the_fermi_level_per_eV_per_atom_of_its_element": {"Ti 3d": 1.22, "Ga 4s": 0.007, "Ga 4p": 0.22, "C 2p": 0.11}}, "structure": {"cell": {"a": 8.174}, "sites": [["Ti", "24e", 0.2546, 0, 0], ["Ga", "8c", 0.25, 0.25, 0.25], ["C", "4a", 0, 0, 0]], "relaxed_in": "r²SCAN", "starting_structure": "a calculated one from the Alexandria database"}, "ground_state": {"method": "r²SCAN", "program": "our DFT code", "energy_above_hull_meV_per_atom": 65, "magnetic_order": "ferromagnetic"}, "notes_on_the_results": {"notes": ["Within 1.5 eV of the Fermi level the density of states, per eV and atom and averaged over about 0.1 eV, is highest (1.66) at +0.15 eV. It stays above half of that from −0.03 to +0.28 eV. Within 1.5 eV of the Fermi level it is lowest (0.26) at +0.40 eV.", "The remaining notes are on the crystal's structure and ground state.", "DFT often gives a metal weak moments that the real one lacks, so this one's may not be real."]}, "run_times": {"this_property": ["Our DFT code, r²SCAN single point with density of states (9 atoms, 8×8×8 k-mesh, 14×14×14 k-mesh for the density of states, spin-polarised): 16 s on 16 vCPUs (AMD EPYC)."]}}